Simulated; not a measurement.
{"formula": "K2Cu3(SeO3)4", "space_group": "P-1", "property": "infrared spectrum", "method": {"name": "r²SCAN, from the harmonic vibrations at Γ and the Born charges, with those charges from Berry phases, and with the electronic permittivity in HSE06", "program": "dft", "known_error": "In our tests of r²SCAN on 200 measured infrared and Raman lines of 41 crystals, half of the frequencies were within 1.6% and nine in ten within 7%, soft ones worst, but no intensity was compared with a measurement; none of those tests was on a magnet."}, "notes": ["In our tests HSE06's electronic permittivity was 5% below the measured one in MnO, and 7 to 25% below PBEsol+U's in four oxides.", "By symmetry, the optical modes are 30Ag, seen in Raman spectra alone; and 30Au, seen in infrared spectra alone.", "Only a few kinds of bond are examined in naming a mode's motion, so it may also stretch others.", "The lines are at their harmonic, transverse frequencies. Stability away from Γ wasn't calculated. Intensities are areas, averaged over directions and for a mole of the formula as it's written. A relative one has the largest as 100, and is null where symmetry forbids the line. Only the main shares of the kinetic energy are given.", "The remaining notes are on the crystal's structure and ground state.", "r²SCAN can choose the wrong magnetic order, or give one to a crystal that really has none."], "caution": "The crystal's structure or ground state is in some doubt; see the notes after the results.", "values": {"infrared_active_lines": 30, "strongest_line_cm-1": 688, "its_intensity_km_per_mol": 2148, "total_intensity_km_per_mol": 8105, "highest_polar_longitudinal_frequency_cm-1": 886, "lines": [{"frequency_cm-1": 54, "symmetry": "Ag", "relative_intensity": null, "raman_active": true, "kinetic_energy": "Se 34%, Cu 29%, O 21%"}, {"frequency_cm-1": 58, "symmetry": "Au", "relative_intensity": 5, "raman_active": false, "kinetic_energy": "K 74%, Se 15%"}, {"frequency_cm-1": 71, "symmetry": "Ag", "relative_intensity": null, "raman_active": true, "kinetic_energy": "O 36%, Se 36%, K 22%"}, {"frequency_cm-1": 74, "symmetry": "Ag", "relative_intensity": null, "raman_active": true, "kinetic_energy": "Se 46%, O 26%, Cu 26%", "motion": "shifts SeO₃ groups"}, {"frequency_cm-1": 78, "symmetry": "Ag", "relative_intensity": null, "raman_active": true, "kinetic_energy": "K 70%"}, {"frequency_cm-1": 81, "symmetry": "Au", "relative_intensity": 1, "raman_active": false, "kinetic_energy": "Se 49%, O 25%, K 18%", "motion": "shifts SeO₃ groups"}, {"frequency_cm-1": 95, "symmetry": "Au", "relative_intensity": 1, "raman_active": false, "kinetic_energy": "Se 43%, O 36%, Cu 17%", "motion": "shifts SeO₃ groups"}, {"frequency_cm-1": 97, "symmetry": "Ag", "relative_intensity": null, "raman_active": true, "kinetic_energy": "Se 50%, O 30%, Cu 17%", "motion": "shifts SeO₃ groups"}, {"frequency_cm-1": 98, "symmetry": "Ag", "relative_intensity": null, "raman_active": true, "kinetic_energy": "O 40%, K 28%, Se 17%"}, {"frequency_cm-1": 105, "symmetry": "Ag", "relative_intensity": null, "raman_active": true, "kinetic_energy": "Se 50%, O 36%", "motion": "shifts SeO₃ groups"}, {"frequency_cm-1": 111, "symmetry": "Au", "relative_intensity": 0, "raman_active": false, "kinetic_energy": "O 35%, Cu 27%, K 27%"}, {"frequency_cm-1": 112, "symmetry": "Au", "relative_intensity": 0, "raman_active": false, "kinetic_energy": "Cu 47%, O 23%, K 21%"}, {"frequency_cm-1": 120, "symmetry": "Ag", "relative_intensity": null, "raman_active": true, "kinetic_energy": "O 42%, Cu 28%, Se 26%"}, {"frequency_cm-1": 122, "symmetry": "Au", "relative_intensity": 0, "raman_active": false, "kinetic_energy": "O 48%, Cu 37%"}, {"frequency_cm-1": 137, "symmetry": "Ag", "relative_intensity": null, "raman_active": true, "kinetic_energy": "O 45%, K 45%"}, {"frequency_cm-1": 144, "symmetry": "Au", "relative_intensity": 1, "raman_active": false, "kinetic_energy": "O 30%, K 28%, Cu 25%"}, {"frequency_cm-1": 146, "symmetry": "Au", "relative_intensity": 1, "raman_active": false, "kinetic_energy": "Cu 36%, Se 33%, O 21%"}, {"frequency_cm-1": 155, "symmetry": "Ag", "relative_intensity": null, "raman_active": true, "kinetic_energy": "K 49%, O 29%"}, {"frequency_cm-1": 162, "symmetry": "Au", "relative_intensity": 5, "raman_active": false, "kinetic_energy": "K 40%, O 28%, Cu 21%"}, {"frequency_cm-1": 166, "symmetry": "Ag", "relative_intensity": null, "raman_active": true, "kinetic_energy": "O 56%, Se 22%"}, {"frequency_cm-1": 174, "symmetry": "Au", "relative_intensity": 3, "raman_active": false, "kinetic_energy": "Cu 37%, O 36%, K 18%"}, {"frequency_cm-1": 174, "symmetry": "Ag", "relative_intensity": null, "raman_active": true, "kinetic_energy": "O 43%, Cu 20%, K 19%"}, {"frequency_cm-1": 183, "symmetry": "Ag", "relative_intensity": null, "raman_active": true, "kinetic_energy": "Se 51%, O 31%", "motion": "shifts SeO₃ groups"}, {"frequency_cm-1": 186, "symmetry": "Au", "relative_intensity": 6, "raman_active": false, "kinetic_energy": "O 65%, K 18%", "motion": "turns SeO₃ groups"}, {"frequency_cm-1": 197, "symmetry": "Au", "relative_intensity": 6, "raman_active": false, "kinetic_energy": "Cu 44%, O 39%, Se 15%"}, {"frequency_cm-1": 201, "symmetry": "Ag", "relative_intensity": null, "raman_active": true, "kinetic_energy": "O 75%", "motion": "turns SeO₃ groups"}, {"frequency_cm-1": 219, "symmetry": "Au", "relative_intensity": 0, "raman_active": false, "kinetic_energy": "Se 38%, O 36%, Cu 25%"}, {"frequency_cm-1": 227, "symmetry": "Au", "relative_intensity": 3, "raman_active": false, "kinetic_energy": "O 62%, Cu 21%"}, {"frequency_cm-1": 263, "symmetry": "Ag", "relative_intensity": null, "raman_active": true, "kinetic_energy": "O 38%, Cu 34%, Se 28%"}, {"frequency_cm-1": 277, "symmetry": "Au", "relative_intensity": 4, "raman_active": false, "kinetic_energy": "O 42%, Cu 41%, Se 16%"}, {"frequency_cm-1": 277, "symmetry": "Ag", "relative_intensity": null, "raman_active": true, "kinetic_energy": "O 64%, Se 22%"}, {"frequency_cm-1": 285, "symmetry": "Au", "relative_intensity": 3, "raman_active": false, "kinetic_energy": "O 44%, Cu 34%, Se 21%"}, {"frequency_cm-1": 297, "symmetry": "Ag", "relative_intensity": null, "raman_active": true, "kinetic_energy": "O 84%"}, {"frequency_cm-1": 323, "symmetry": "Ag", "relative_intensity": null, "raman_active": true, "kinetic_energy": "O 85%", "motion": "bends SeO₃ groups"}, {"frequency_cm-1": 337, "symmetry": "Au", "relative_intensity": 3, "raman_active": false, "kinetic_energy": "O 67%, Se 17%, Cu 16%", "motion": "bends SeO₃ groups"}, {"frequency_cm-1": 351, "symmetry": "Au", "relative_intensity": 2, "raman_active": false, "kinetic_energy": "O 81%", "motion": "bends SeO₃ groups"}, {"frequency_cm-1": 364, "symmetry": "Ag", "relative_intensity": null, "raman_active": true, "kinetic_energy": "O 91%", "motion": "bends SeO₃ groups"}, {"frequency_cm-1": 368, "symmetry": "Au", "relative_intensity": 1, "raman_active": false, "kinetic_energy": "O 91%", "motion": "bends SeO₃ groups"}, {"frequency_cm-1": 399, "symmetry": "Ag", "relative_intensity": null, "raman_active": true, "kinetic_energy": "O 77%, Se 21%", "motion": "bends SeO₃ groups"}, {"frequency_cm-1": 402, "symmetry": "Au", "relative_intensity": 10, "raman_active": false, "kinetic_energy": "O 79%", "motion": "bends SeO₃ groups"}, {"frequency_cm-1": 410, "symmetry": "Ag", "relative_intensity": null, "raman_active": true, "kinetic_energy": "O 79%", "motion": "bends SeO₃ groups"}, {"frequency_cm-1": 410, "symmetry": "Au", "relative_intensity": 10, "raman_active": false, "kinetic_energy": "O 69%, Cu 17%", "motion": "stretches Cu–O"}, {"frequency_cm-1": 430, "symmetry": "Au", "relative_intensity": 9, "raman_active": false, "kinetic_energy": "O 76%, Cu 18%", "motion": "stretches Cu–O"}, {"frequency_cm-1": 433, "symmetry": "Ag", "relative_intensity": null, "raman_active": true, "kinetic_energy": "O 80%", "motion": "bends SeO₃ groups"}, {"frequency_cm-1": 472, "symmetry": "Au", "relative_intensity": 24, "raman_active": false, "kinetic_energy": "O 84%", "motion": "bends SeO₃ groups"}, {"frequency_cm-1": 474, "symmetry": "Ag", "relative_intensity": null, "raman_active": true, "kinetic_energy": "O 83%", "motion": "bends SeO₃ groups"}, {"frequency_cm-1": 517, "symmetry": "Ag", "relative_intensity": null, "raman_active": true, "kinetic_energy": "O 89%", "motion": "bends SeO₃ groups"}, {"frequency_cm-1": 547, "symmetry": "Au", "relative_intensity": 17, "raman_active": false, "kinetic_energy": "O 90%", "motion": "bends SeO₃ groups"}, {"frequency_cm-1": 597, "symmetry": "Ag", "relative_intensity": null, "raman_active": true, "kinetic_energy": "O 84%, Se 15%", "motion": "stretches Se–O antisymmetrically"}, {"frequency_cm-1": 605, "symmetry": "Au", "relative_intensity": 39, "raman_active": false, "kinetic_energy": "O 84%", "motion": "stretches Se–O antisymmetrically"}, {"frequency_cm-1": 688, "symmetry": "Au", "relative_intensity": 100, "raman_active": false, "kinetic_energy": "O 81%, Se 19%", "motion": "stretches Se–O antisymmetrically"}, {"frequency_cm-1": 695, "symmetry": "Ag", "relative_intensity": null, "raman_active": true, "kinetic_energy": "O 81%, Se 19%", "motion": "stretches Se–O antisymmetrically"}, {"frequency_cm-1": 714, "symmetry": "Ag", "relative_intensity": null, "raman_active": true, "kinetic_energy": "O 86%", "motion": "stretches Se–O"}, {"frequency_cm-1": 725, "symmetry": "Au", "relative_intensity": 38, "raman_active": false, "kinetic_energy": "O 87%", "motion": "stretches Se–O"}, {"frequency_cm-1": 729, "symmetry": "Au", "relative_intensity": 33, "raman_active": false, "kinetic_energy": "O 83%, Se 17%", "motion": "stretches Se–O antisymmetrically"}, {"frequency_cm-1": 732, "symmetry": "Ag", "relative_intensity": null, "raman_active": true, "kinetic_energy": "O 86%", "motion": "stretches Se–O antisymmetrically"}, {"frequency_cm-1": 803, "symmetry": "Au", "relative_intensity": 19, "raman_active": false, "kinetic_energy": "O 91%", "motion": "stretches Se–O symmetrically"}, {"frequency_cm-1": 808, "symmetry": "Ag", "relative_intensity": null, "raman_active": true, "kinetic_energy": "O 91%", "motion": "stretches Se–O symmetrically"}, {"frequency_cm-1": 859, "symmetry": "Au", "relative_intensity": 30, "raman_active": false, "kinetic_energy": "O 84%, Se 16%", "motion": "stretches Se–O"}, {"frequency_cm-1": 860, "symmetry": "Ag", "relative_intensity": null, "raman_active": true, "kinetic_energy": "O 83%, Se 17%", "motion": "stretches Se–O"}]}, "structure": {"cell": {"a": 5.435, "b": 7.232, "c": 8.376, "alpha": 96.68, "beta": 108.44, "gamma": 92.81}, "sites": [["K", "2i", 0.1483, 0.5804, 0.2894], ["Cu", "1a", 0, 0, 0], ["Cu", "2i", 0.3971, 0.7424, 0.776], ["Se", "2i", 0.1983, 0.1352, 0.4186], ["Se", "2i", 0.427, 0.1885, 0.8728], ["O", "2i", 0.0508, 0.7245, 0.6101], ["O", "2i", 0.1148, 0.9707, 0.2421], ["O", "2i", 0.2714, 0.2128, 0.0308], ["O", "2i", 0.272, 0.7606, 0.9705], ["O", "2i", 0.3751, 0.3769, 0.7773], ["O", "2i", 0.4426, 0.2785, 0.3986]], "relaxed_in": "r²SCAN", "starting_structure": "a calculated one from the Materials Project"}, "ground_state": {"method": "r²SCAN", "program": "dft", "energy_above_hull_meV_per_atom": 0, "magnetic_order": "antiferromagnetic"}, "notes_on_the_results": {"notes": ["The Born charges, as means over directions and each element's atoms, are 1.31 for K, 1.84 for Cu, 2.47 for Se and −1.50 for O. A line's dipole needn't follow from the mean Born charges, since their principal values run from 1.31 to 2.58 for Cu, from 1.29 to 3.52 for Se and from −3.07 to −0.73 for O.", "The remaining notes are on the crystal's structure and ground state.", "Without a U, the gap in r²SCAN of a compound with moments on an open d shell can be several times too narrow."]}, "run_times": {"this_property": ["r²SCAN finite-difference Γ-point phonons with their ground state (42 atoms, 36 k-points, spin-polarised): 19 min on 16 vCPUs (AMD EPYC).", "r²SCAN single point with Berry-phase polarisation, 64 runs (42 atoms, 100 k-points, spin-polarised): 87 s to 6.7 min each on 16 vCPUs, summing to 4.1 h.", "HSE06 single point (42 atoms, 18 k-points, spin-polarised): 2.6 min on 16 vCPUs (Intel Xeon).", "HSE06 DFPT permittivity and Born charges with their ground state (42 atoms, 18 k-points, further k-points of its own for the field's response, spin-polarised): 37 min on 32 vCPUs (Intel Xeon).", "Together these used 91 vCPU-hours."]}}